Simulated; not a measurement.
{"formula": "Ba2TiVS6", "space_group": "P-3m1", "property": "infrared spectrum", "method": {"name": "r²SCAN+U (U = 1.4 eV on Ti and 1 eV on V), from the harmonic vibrations at Γ and the Born charges, with those charges from Berry phases, and with the electronic permittivity in PBEsol+U (U = 2.4 eV on V)", "program": "dft", "known_error": "In our tests of r²SCAN on 200 measured infrared and Raman lines of 41 crystals, half of the frequencies were within 1.6% and nine in ten within 7%, soft ones worst, but no intensity was compared with a measurement; none of those tests was on a magnet or was in r²SCAN+U."}, "notes": ["By symmetry, the optical modes are 3A1g + 4Eg, seen in Raman spectra alone; 4A2u + 5Eu, seen in infrared spectra alone; and A1u + A2g, seen in neither.", "Only a few kinds of bond are examined in naming a mode's motion, so it may also stretch others.", "The magnetic order has less symmetry than the atoms, and the modes are averaged over its domains, so any splitting that it causes is left out.", "The lines are at their harmonic, transverse frequencies, and a negative one is imaginary. Stability away from Γ wasn't calculated. Intensities are areas, averaged over directions and for a mole of the formula as it's written. A relative one has the largest as 100, and is null where symmetry forbids the line. Brackets give the direction of the field that is absorbed. Only the main shares of the kinetic energy are given.", "The remaining notes are on the crystal's structure and ground state.", "r²SCAN can choose the wrong magnetic order, or give one to a crystal that really has none."], "caution": "Some of these results are doubtful; see the notes after them.", "structure": {"cell": {"a": 6.783, "c": 5.685}, "sites": [["Ba", "2d", "1/3", "2/3", 0.2565], ["Ti", "1a", 0, 0, 0], ["V", "1b", 0, 0, 0.5], ["S", "6i", 0.1647, 0.8353, 0.7437]], "relaxed_in": "r²SCAN", "starting_structure": "a calculated one from the Materials Project"}, "values": {"infrared_active_lines": 9, "strongest_line_cm-1": null}, "ground_state": {"method": "r²SCAN", "program": "dft", "energy_above_hull_meV_per_atom": 28, "magnetic_order": "antiferromagnetic", "kind_of_order_is_decided_in_this_method": false}, "notes_on_the_results": {"notes": ["In r²SCAN the gap is under 0.3 eV, so the crystal was relaxed again in r²SCAN+U, with a U of 1.4 eV on Ti and 1 eV on V. These results are for that crystal, and the structure that is given is the one from which it began. The new cell is 1.2% larger, and its gap on the k-mesh is 0.37 eV. HSE06 gave no electronic permittivity. The response to a field didn't converge with the k-points of our usual mesh, and no finer one was run. So PBEsol stood in for HSE06, with a U of 2.4 eV on V. In our tests PBEsol+U's value was 8 to 34% above HSE06's in seven magnets, and 81% in one with a narrow gap, so it doesn't compare well with another crystal's in HSE06. In PBEsol+U the least direct gap is only 0.24 eV, under our limit of 0.3 eV, below which the response to a field may not be converged. So the spectrum's numbers are only as calculated, and the instability is unsure too. None but the number of lines counts as a value.", "The Born charges, as means over directions and each element's atoms, are 3.23 for Ba, 5.62 for Ti, 4.92 for V and −2.83 for S. A line's dipole needn't follow from the mean Born charges, since their principal values run from 2.78 to 11.31 for Ti, from 4.27 to 6.23 for V and from −3.88 to −1.57 for S.", "An imaginary frequency means that in r²SCAN+U the crystal would distort along that vibration. Moving the atoms along the vibration at 124i cm⁻¹ would lower the space group to Cm or C2, or further, depending on how its components are combined.", "The highest longitudinal wave lies at 382 cm⁻¹.", "The remaining notes are on the crystal's structure and ground state.", "The magnetic order is undecided, since the states that were compared may fill their orbitals differently.", "Calculated moments can open a gap as narrow as this crystal's in one that is really a metal, as r²SCAN's do in TaSe₂, though a real gap may also be wider."]}, "run_times": {"this_property": ["r²SCAN+U single point, 12 runs (20 atoms, spin-polarised): from 19 s (18 k-points, light settings) to 55 s (24 k-points) on 4 vCPUs (AMD EPYC), summing to 6.9 min.", "r²SCAN+U single point, 2 runs (20 atoms, spin-polarised): 32 s (96 k-points) and 39 s (144 k-points) on 16 vCPUs (AMD EPYC).", "r²SCAN+U search for the lowest filling of the orbitals, 2 runs (20 atoms, 12 k-points, spin-polarised, light settings): 25 s to 2.5 min each on 4 vCPUs (AMD EPYC).", "r²SCAN+U relaxation (20 atoms, 45 k-points, spin-polarised, 5 steps): 27 s on 16 vCPUs (AMD EPYC).", "r²SCAN+U single point with band energies, 2 runs (20 atoms, 96 k-points, spin-polarised): 30 s (bands at 6 k-points) and 46 s (bands at 78 k-points) on 16 vCPUs (AMD EPYC).", "r²SCAN+U finite-difference Γ-point phonons with their ground state (20 atoms, 96 k-points, spin-polarised): 26 min on 16 vCPUs (AMD EPYC).", "r²SCAN+U single point with Berry-phase polarisation, 19 runs (20 atoms, 6×6×6 k-mesh, spin-polarised): 67 s to 2.3 min each on 16 vCPUs (AMD EPYC), summing to 36 min.", "HSE06 single point (20 atoms, 24 k-points, spin-polarised): 13 min on 16 vCPUs (AMD EPYC).", "HSE06 DFPT permittivity and Born charges with their ground state (20 atoms, 24 k-points, spin-polarised): 86 min on 32 vCPUs (AMD EPYC).", "PBEsol+U single point, 12 runs (20 atoms, spin-polarised): from 12 s (18 k-points, light settings) to 34 s (24 k-points) on 4 vCPUs (AMD EPYC), summing to 4.5 min.", "PBEsol+U single point (20 atoms, 96 k-points, spin-polarised): 22 s on 16 vCPUs (AMD EPYC).", "PBEsol+U search for the lowest filling of the orbitals, 2 runs (20 atoms, 12 k-points, spin-polarised, light settings): 12 to 85 s each on 4 vCPUs (AMD EPYC).", "PBEsol+U single point with band energies, 2 runs (20 atoms, 96 k-points, spin-polarised): 22 s (bands at 6 k-points) and 42 s (bands at 78 k-points) on 16 vCPUs (AMD EPYC).", "PBEsol+U DFPT permittivity and Born charges with their ground state (20 atoms, 96 k-points, further k-points of its own for the field's response, spin-polarised): 7.4 min on 16 vCPUs (AMD EPYC).", "Together these used 70 vCPU-hours."]}}